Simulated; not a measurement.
{"step": "ScCpCl* → Sc(Cp)* + Cl*", "abbreviations": {"Cp": "cyclopentadienyl, C5H5"}, "face": "Al₃Sc(111)", "about": "Part of a network of reactions for the thermal atomic layer deposition of Al3Sc on itself. The slab was cut from the crystal at rev-vdW-DF2's lattice (a = 4.094 Å), and is 7.3 Å thick, with its lowest 50% of atoms held and Al and Sc outermost. In rev-vdW-DF2 it had the lowest surface energy of 9 endings of 5 low-index faces that aren't polar, each in its smallest cell, at chemical potentials midway between those of the film's equilibria with its two neighbouring solids. In rev-vdW-DF2's tests of this slab with Cl, CO and an adatom, a finer k-mesh than the energies' moved an energy of adsorption by up to 0.03 eV (2.3%), a wider cell (where the site was the same) by 0.04 eV (2.8%), and more held layers by 0.11 eV (7.6%), where the percentages are of those energies' mean size.", "method": "Plane-wave PAW DFT in our DFT code. rev-vdW-DF2 made the structures and vibrations, from starts that learned potentials proposed, and r²SCAN+rVV10, optB88-vdW and RPBE are single points on those structures. optB88-vdW is close kin to rev-vdW-DF2, so their agreement shows little, and RPBE has no dispersion, so it binds large fragments too weakly. A star marks what is adsorbed. Each fragment is alone in its cell on a clean face, where a film that grows is crowded and rough. Energies are electronic, with no zero-point energy unless they say so. The slab is Al48Sc16, with its lowest 32 atoms held, in a cell of 1.16 nm² by 25 Å, with a dipole correction. Its k-mesh is 2×2 shifted for structures and 3×3 shifted for energies, which are extrapolated from a Gaussian smearing of 0.2 eV. Each energy had a search for lower electronic states. rev-vdW-DF2's also tested for a magnet, and the other methods have spin only where it found one. Wavenumbers are with the slab held still, so by the reduced mass the stretch of a bond to one of its atoms is too low, by up to about half where that atom is much the lighter. Reactants and products are each at their lowest found, and apart, from runs that aren't among those timed here. Atoms count as bonded within 1.22 times the sum of their covalent radii plus 0.1 Å, and hollows of different stacking aren't told apart.", "search": "The learned potential PET-MAD began 18 scans and 40 guesses with the bonds half made, and refined the lowest, which it also tried at 24 other places. Another learned potential climbed from 32 copies of the lowest tops. DFT tried 5 of the lowest paths, and a lower one may exist. Moves between sites and conformers are taken to be faster than the step. One calculator jumped between all these structures, which is the likely cause of any warning on its trajectory's energy.", "known_errors": ["Against 15 barriers of small molecules on Ru, Rh, Ir and NiAl, derived from measurements (three are those of functionals that match molecular beams, one of them RPBE), the mean absolute error was 0.41 eV (46% of the mean size) in rev-vdW-DF2, 0.50 (55%) in r²SCAN+rVV10, 0.35 (39%) in optB88-vdW and 0.16 (18%) in RPBE. On average rev-vdW-DF2 put the 7 from the gas 0.56 eV (77%) too low, the 5 splittings on the surface 0.29 eV (31%) too low and the 3 recombinations 0.28 eV (22%) too high. In rev-vdW-DF2, 29 differences between them of over 0.2 eV (0.87 on average) were 58% off, and 86% had the right sign. So rev-vdW-DF2 missed our pass mark (0.2 eV and 25%, with differences under 50% off and 85% right in sign). RPBE met it. Trends between faces are barely tested. No measured case had a halogen, a precursor or a large ligand, or was on Mo or a silicide.", "In all 26 whole reactions that were checked against tabulated enthalpies (of metal halides, carbonyls and RuO₄), all four methods put the way from the gaseous precursor to the film too far uphill, by a mean 1.6 to 1.9 eV a molecule (47% to 57% of the mean size). Their spread doesn't show this error, and how it's shared among the steps is unknown.", "A random 162 steps were searched again on PET-MAD alone, about three times as hard and from another seed. In rev-vdW-DF2 its top was over 0.1 eV lower (about 14% of a typical barrier) in 24, and that much higher in 11. Only 10 of the lower ones were converged saddles that lead to the products, and those were at most 0.5 eV lower.", "As a test of the program alone, VASP made r²SCAN+rVV10 single points on the same structures for 1099 steps of smaller fragments without spin. Its barriers differed from our DFT code's by a mean 0.004 eV (0.6% of their mean size), and by at most 0.03."], "outcome": "The top is a saddle that was converged on DFT's forces, with a negative curvature along its mode. DFT relaxations from its two sides gave the structures before and after it. Those could stop at 0.05 eV/Å, so either may be a shelf and no true minimum.", "top_above_the_reactants_eV": {"rev-vdW-DF2": 0.73, "r²SCAN+rVV10": 0.76, "optB88-vdW": 0.77, "RPBE": 0.82, "range": "0.09 eV, 12% of their mean size (0.04 eV without RPBE)"}, "reaction_energy_eV": {"rev-vdW-DF2": 0.72, "r²SCAN+rVV10": 0.74, "optB88-vdW": 0.76, "RPBE": 0.78, "range": "0.06 eV, 8% of their mean size (0.04 eV without RPBE)", "signs": "agree"}, "rates": {"about": "By transition-state theory, at kT/h over the highest in free energy of the top and the two sides, with no tunnelling, diffusion or count of equivalent paths. Where two fragments meet, a constant is per site, and is to be multiplied by both coverages. The adsorbate's atoms vibrate harmonically on a rigid slab, with imaginary modes and those under 50 cm⁻¹ raised to that, which understates the entropy of what is loosely bound.", "°C": [200, 300, 400], "forward": {"rev-vdW-DF2_zero_point_change_to_the_top_eV": -0.02, "rev-vdW-DF2_prefactor_over_the_top_at_300_°C_per_s": "2.7e+12", "log10_rate_constant_per_s": {"rev-vdW-DF2": [4.9, 6.2, 7.1], "r²SCAN+rVV10": [4.5, 5.9, 6.9], "optB88-vdW": [4.4, 5.8, 6.8], "RPBE": [3.9, 5.4, 6.5], "range": [1.0, 0.8, 0.6], "range_without_RPBE": [0.5, 0.4, 0.3]}}, "backward": {"rev-vdW-DF2_zero_point_change_to_the_top_eV": -0.01, "rev-vdW-DF2_prefactor_over_the_top_at_300_°C_per_s": "2.1e+12", "log10_rate_constant_per_s": {"rev-vdW-DF2": [12.2, 12.2, 12.3], "r²SCAN+rVV10": [12.2, 12.2, 12.2], "optB88-vdW": [12.2, 12.2, 12.3], "RPBE": [11.9, 12.0, 12.1], "range": [0.3, 0.2, 0.2], "range_without_RPBE": [0.0, 0.0, 0.1]}}}, "in_rev-vdW-DF2": {"apart": {"ScCpCl*": "Sc to 3 Al and 1 Sc; Cl to 1 Sc", "Sc(Cp)*": "Sc to 3 Al and 1 Sc", "Cl*": "Cl to 1 Al and 1 Sc"}, "along_the_path": {"before": {"eV_against_the_top_on_the_structures_mesh": -0.73, "parting_Sc1–Cl12_Å": 2.51, "bonded": "Sc to 3 Al and 1 Sc; Cl to 1 Sc"}, "top": {"eV_against_the_top_on_the_structures_mesh": 0.0, "parting_Sc1–Cl12_Å": 4.56, "bonded": "Sc to 3 Al and 1 Sc; Cl to 2 Al and 1 Sc"}, "after": {"eV_against_the_top_on_the_structures_mesh": -0.01, "parting_Sc1–Cl12_Å": 4.8, "bonded": "Sc to 3 Al and 1 Sc; Cl to 1 Al and 1 Sc"}}, "at_the_top": {"bonds_to_the_slab_Å": {"Sc1–Al(s)": [2.77, 2.78, 2.92], "Sc1–Sc(s)": [3.67], "Cl12–Sc(s)": [2.51], "Cl12–Al(s)": [2.71, 2.74]}, "own_bonds_Å": {"Sc1–C2": 2.46, "Sc1–C4": 2.43, "C2–C4": 1.42, "Sc1–C6": 2.43, "C4–C6": 1.43, "Sc1–C8": 2.47, "C6–C8": 1.42, "Sc1–C10": 2.48, "C2–C10": 1.42, "C8–C10": 1.42}, "bader_charge_e": -0.05, "bader_charges_e": {"Sc1": 1.38, "C2": -0.14, "C4": -0.17, "C6": -0.18, "C8": -0.14, "C10": -0.18, "Cl12": -0.81}, "work_function_eV": {"clean": 4.43, "with_it": 3.96}, "d_band_centre_of_the_bonded_atoms_when_clean_eV": 1.95, "largest_move_of_a_slab_atom_Å": 0.24, "wavenumbers_cm-1": "22 35 44 57 78 101 109 156 213 283 289 362 598 599 767 769 806 826 828 865 902 978 998 1034 1047 1113 1233 1346 1350 1414 1415 2990 3114 3124 3133 3138", "structure_Å": "Sc1 0.00 0.00 2.00; C2 -0.76 -1.87 3.42; H3 -0.46 -2.89 3.16; C4 -0.03 -0.96 4.23; H5 0.92 -1.16 4.72; C6 -0.77 0.26 4.29; H7 -0.49 1.15 4.85; C8 -1.95 0.10 3.52; H9 -2.72 0.84 3.36; C10 -1.93 -1.21 2.97; H11 -2.76 -1.69 2.43; Cl12 4.49 -0.77 1.91; Sc(s) -2.59 -1.52 -0.11; Al(s) 0.26 -1.71 -0.17; Al(s) -1.37 1.06 -0.17; Al(s) 1.71 1.02 -0.13; Sc(s) 3.13 -1.54 -0.05; Al(s) 6.13 -1.63 -0.07; Al(s) 4.56 1.09 -0.11"}}, "doubts": ["Some of these results are doubtful; see the notes after them."], "notes_on_the_results": {"doubts": ["On a rigid slab the saddle has no imaginary mode, so its lowest one is left out of the rates."]}, "run_times": ["a search for a fragment's poses with the learned potential PET-MAD (76 atoms): 448 s on 16 vCPUs (AMD EPYC).", "a search for a step's saddles with the learned potential PET-MAD (76 atoms): 784 s on 16 vCPUs (AMD EPYC).", "rev-vdW-DF2 search for a saddle and its ends in our DFT code, with the learned potential PET-MAD choosing the steps, 2 runs (76 atoms): 506 to 653 s each on 16 vCPUs (AMD EPYC, Intel Xeon).", "rev-vdW-DF2 relaxation of a slab in our DFT code (64 atoms): 17 s on 16 vCPUs (AMD EPYC).", "rev-vdW-DF2 single point on a slab in our DFT code, with a search for lower electronic states, 3 runs (64 to 76 atoms): 14 to 523 s each on 16 vCPUs (AMD EPYC, Intel Xeon).", "r²SCAN+rVV10 single point on a slab in our DFT code, with a search for lower electronic states, 2 runs (64 to 76 atoms): 59 to 230 s each on 16 vCPUs (AMD EPYC, Intel Xeon).", "optB88-vdW single point on a slab in our DFT code, with a search for lower electronic states, 2 runs (64 to 76 atoms): 23 to 33 s each on 16 vCPUs (AMD EPYC).", "RPBE single point on a slab in our DFT code, with a search for lower electronic states, 2 runs (64 to 76 atoms): 12 to 24 s each on 16 vCPUs (AMD EPYC).", "searches for saddles and their ends with a learned potential, and not DFT (76 atoms): 30 s on one shared H100.", "rev-vdW-DF2 force constants of an adsorbate by finite differences in our DFT code, 2 runs (76 atoms): 301 to 354 s each on 16 vCPUs (AMD EPYC)."]}